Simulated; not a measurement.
{"film": "amorphous Ga–Zn oxide (Ga:Zn = 5:1)", "defect": "two H in an oxygen vacancy", "method": "Plane-wave PAW DFT in VASP 6.6.1, with the potentials In_d, Ga_d_GW, Zn, O and H, at 450 eV, in a periodic amorphous cell of about 72 metal atoms, made self-consistent at the one k-point (¼, ¼, ¼). Each run begins with a rough one in PBEsol, which in a charged cell gives a BRMIX warning, as it starts from neutral atoms. Every run is a single point at a structure that r²SCAN relaxed in our DFT code, in a cell that a learned potential had quenched. A defect's structure is a minimum from a search about one site. It needn't be the lowest there, nor its charge the stable one. The cell has one defect for about 100 O, and a uniform background cancels any charge. Its O are matched to the perfect film's by the least movement, which also names any vacant site, and a distance from the defect is from the nearest of that site and its H. r²SCAN and LAK are meta-GGAs, and HSE06 is a screened hybrid. A quadrupole coupling, as NMR sees it, is C_Q = eQV_zz/h, where V_zz is the largest principal value in size of the electric field gradient at the nucleus, with the atoms at rest and no spin. η is that tensor's asymmetry, from 0 to 1, and near 1 the sign of C_Q means little. Q is 2.85783 for ²H, −25.58 for ¹⁷O, 772 for ¹¹⁵In, 107 for ⁷¹Ga and 122 for ⁶⁷Zn, in mb (Pyykkö, Mol. Phys. 116, 1328, 2018), the last good to 8%. The cores are frozen, so their polarisation is left out. The atoms described are any H, any hydroxyl's O, the nearest metal to any H on metal and, where electrons are trapped, the nearby metal or pair of metals whose spheres gain most s electrons in r²SCAN. Beside an H, those must also match the metals that hold the electrons in our DFT code. If that leaves no O or no metal, the most changed one is added, which is that within 4 Å whose 1s level the defect moves most, up or down. In, Ga and Zn count as bonded to O within 2.65, 2.35 and 2.5 Å, and to H within 2.45, 2.2 and 2.25, and H to O within 1.3.", "film's_making": "The film is modelled by 8 cubic, periodic and stoichiometric cells of 174 atoms, with no surface and no hydrogen of their own. A learned potential cooled each from a melt, at 10 K/ps from 1,900 to 700 K, at no pressure. r²SCAN relaxed the cells to zero pressure, though a cube keeps a shear stress of about 1 GPa, and aged them: it put a vacancy (neutral, and +2) or a proton at each O, or a hydride beside each metal atom, relaxed, undid that and relaxed again, and kept any form that was over 0.04 eV lower with no O–O or metal–metal bond. A wider search can still find lower ones. A sputtered or ALD film isn't made so, and its structure may differ.", "known_errors": "Against PySCF's r²SCAN with all electrons in 11 small molecules, the gradients at In, Ga and Zn were on average 10 to 12% too small with the usual potentials, and 2 to 4% with semicore ones, which free the next s and p shells. With either they were about 4% too small at O, and 3% too large at H. In four cells of amorphous InGaZnO₄, semicore potentials raised In's by 10%, Ga's by 9% and Zn's by 4%. No value here is corrected for that. In five defects' cells with the usual potentials, a cutoff of 600 eV or four k-points moved an element's in r²SCAN by under 1% on average. No larger cell was tried, and no second code has repeated a film.", "lab_check": "Against seven measured couplings of Zn, Ga and O in crystalline oxides and hydroxides, r²SCAN's median miss was 20%, which misses our bar of 15%, LAK's 20% and HSE06's 18%. r²SCAN's were 20 to 26% too small at three Ga, 43% at the one Zn, and up to 17% too large at three O. With semicore potentials, which we tried afterwards, its median miss was 18%. We found none at In or H, or in a film.", "series": "Quadrupole couplings: pairs of H in oxygen vacancies in amorphous Ga–Zn oxide (Ga:Zn = 5:1)", "cell": {"name": "cell 5, site 133", "atoms_with_no_defect": "Ga60 Zn12 O102", "side_Å": 12.83, "film's_density_g/cm³": 5.2}, "charge": "+2", "hydrogen_is": "one H on metal and a hydroxyl", "metals_about_the_vacant_site_in_the_perfect_film": "Ga2Zn", "atoms_within_4_Å_of_the_defect_or_described_below,_by_their_numbers_in_this_cell,_xyz_in_Å": "the vacant site: 0.02 -0.36 0.18; H 173: 0.00 0.00 0.00; H 174: -0.69 2.68 -2.87; O 86: -0.30 1.78 -2.87; Ga 56: -0.68 1.28 0.62; Ga 4: 0.92 -1.44 -1.35; O 167: -2.58 3.46 -3.34; Ga 11: -1.65 0.58 -2.25; O 97: -0.70 -0.95 -2.19; Zn 69: -0.74 -2.58 1.01; Ga 13: 1.13 1.46 -4.07; O 159: 1.56 1.02 1.78; O 116: 0.77 -2.81 -0.16; O 151: -1.04 4.85 -1.39; O 111: -2.13 1.45 -0.67; O 96: 2.55 -0.68 -0.68; O 129: -0.08 4.94 -4.24; Ga 37: -1.82 4.41 -4.76; Ga 43: 2.73 -0.24 1.14; O 162: -1.51 0.95 2.27; O 91: 0.16 2.95 0.56; O 112: 0.39 2.02 -5.65; Ga 51: 0.22 5.57 -2.50; O 148: -2.88 0.60 -3.67; Ga 22: -3.91 2.22 -3.50; O 155: -0.48 -2.27 2.83; Zn 65: -2.87 5.10 -2.21; O 150: 2.56 2.56 -3.66; O 121: -2.53 -2.55 0.30; Ga 54: -1.33 1.26 -5.87; Ga 17: 2.01 2.60 0.90; O 123: 2.45 -1.70 2.20; O 144: -2.26 2.83 -5.96; O 119: 1.93 5.07 -2.07; Ga 49: -0.51 4.68 0.35; Ga 41: -3.69 2.61 -0.46; O 172: 2.06 0.00 -3.47; O 160: -0.73 -0.41 -5.26; O 90: 3.03 2.37 -0.66; Ga 36: 1.23 -2.23 3.46; Ga 35: 3.11 3.52 -2.16; Zn 68: 2.78 -3.14 0.85; O 132: 1.21 -2.51 -2.97", "nuclei": [{"nucleus": "²H of atom 173", "is": "an H on metal", "neighbours_(and_how_many_O_each_metal_has)": "Ga at 1.57 Å (3 O), Ga at 2.18 Å (4 O); nearest O at 2.48 and 2.58 Å", "C_Q_MHz": {"r²SCAN": 0.085, "LAK": 0.089, "HSE06": 0.087}, "η": {"r²SCAN": 0.03, "LAK": 0.03, "HSE06": 0.02}}, {"nucleus": "²H of atom 174", "is": "a hydroxyl's H", "neighbours_(and_how_many_O_each_metal_has)": "nearest O at 0.973 and 2.10 Å; its O has Ga at 1.90 Å (4 O), Ga at 1.91 Å (4 O)", "C_Q_MHz": {"r²SCAN": 0.273, "LAK": 0.273, "HSE06": 0.274}, "η": {"r²SCAN": 0.09, "LAK": 0.09, "HSE06": 0.09}}, {"nucleus": "¹⁷O of atom 86", "is": "a hydroxyl's O", "neighbours_(and_how_many_O_each_metal_has)": "Ga at 1.90 Å (4 O), Ga at 1.91 Å (4 O); H at 0.973 Å", "from_the_defect_Å": 0.97, "in_the_perfect_film": "Ga at 1.84 Å (4 O), Ga at 1.85 Å (4 O), Ga at 2.02 Å (4 O)", "moved_from_there_Å": 0.73, "in_the_perfect_film_in_r²SCAN": {"C_Q_MHz": 4.39, "η": 0.47}, "C_Q_MHz": {"r²SCAN": 7.1, "LAK": 6.9, "HSE06": 7.26}, "η": {"r²SCAN": 0.73, "LAK": 0.83, "HSE06": 0.7}}, {"nucleus": "⁷¹Ga of atom 56", "is": "the nearest metal to an H on metal", "neighbours": "O at 1.87, 1.87 and 1.95 Å; H at 1.57 Å; nearest metal Ga at 3.01 Å", "from_the_defect_Å": 1.57, "in_the_perfect_film": "O at 1.81, 1.88, 1.89 and 1.96 Å; nearest metal Ga at 3.03 Å", "moved_from_there_Å": 0.04, "in_the_perfect_film_in_r²SCAN": {"C_Q_MHz": -19.0, "η": 0.81}, "C_Q_MHz": {"r²SCAN": -21.3, "LAK": -21.3, "HSE06": -21.6}, "η": {"r²SCAN": 0.7, "LAK": 0.72, "HSE06": 0.71}}], "other_atoms_within_4_Å": {"columns": "the atom (and its neighbours), its distance from the defect in Å, C_Q in MHz in the perfect film in r²SCAN, the same here in r²SCAN, LAK and HSE06, and η here in r²SCAN", "rows": ["Ga 4 (4 O and 1 H, was 5 O) 2.08 14.0 -18.1 -18.3 -18.8 0.97", "O 167 (Ga2Zn) 2.10 -5.31 -4.70 -4.48 -4.85 0.43", "Ga 11 (4 O) 2.39 17.5 15.6 16.0 16.6 0.87", "O 97 (Ga2Zn) 2.48 4.80 5.29 4.92 5.47 0.84", "Zn 69 (4 O) 2.49 18.0 41.1 41.9 41.6 0.23", "Ga 13 (4 O) 2.50 -19.3 -21.6 -21.7 -22.5 0.30", "O 159 (Ga2Zn) 2.58 3.60 3.19 3.05 3.29 0.63", "O 116 (Ga2Zn2) 2.59 -3.16 3.45 3.22 3.60 0.70", "O 151 (Ga2Zn) 2.65 5.35 4.90 4.50 5.11 0.56", "O 111 (Ga3) 2.66 5.84 5.36 4.97 5.60 0.30", "O 96 (Ga3) 2.69 5.72 6.36 6.05 6.50 0.45", "O 129 (Ga3) 2.71 6.07 5.81 5.44 6.00 0.23", "Ga 37 (5 O) 2.80 22.4 22.4 22.6 23.1 0.85", "Ga 43 (4 O) 2.87 19.1 12.9 12.7 13.3 0.47", "O 162 (Ga3) 2.88 5.85 5.82 5.47 6.00 0.24", "O 91 (Ga3) 3.01 6.08 5.97 5.51 6.22 0.33", "O 112 (Ga3) 3.05 5.52 6.19 5.81 6.39 0.22", "Ga 51 (4 O) 3.06 -8.9 -8.4 -8.4 -8.8 0.62", "O 148 (Ga3) 3.12 4.43 4.79 4.58 4.93 0.57", "Ga 22 (4 O) 3.30 18.5 19.8 19.9 20.5 0.92", "O 155 (GaZn2) 3.30 5.00 4.87 4.48 5.05 0.54", "Zn 65 (4 O) 3.32 -24.7 -24.9 -24.9 -26.3 0.29", "O 150 (Ga3) 3.35 4.22 4.49 4.21 4.65 0.82", "O 121 (Ga2Zn) 3.36 5.73 5.89 5.48 6.10 0.21", "Ga 54 (4 O) 3.38 -30.2 -29.7 -29.9 -31.0 0.92", "Ga 17 (4 O) 3.41 -24.5 -23.0 -23.0 -24.0 0.91", "O 123 (Ga2Zn) 3.43 -5.32 -5.55 -5.29 -5.74 0.80", "O 144 (Ga3) 3.46 5.53 5.28 5.01 5.43 0.84", "O 119 (Ga3) 3.64 5.43 5.47 5.12 5.68 0.39", "Ga 49 (4 O) 3.80 -7.5 -8.1 -8.0 -8.2 0.57", "Ga 41 (4 O) 3.85 29.4 32.5 32.5 33.6 0.61", "O 172 (Ga3) 3.88 4.49 -4.72 -4.46 -4.90 0.81", "O 160 (Ga2Zn) 3.90 5.09 5.40 5.11 5.58 0.52", "O 90 (Ga3) 3.90 5.57 5.81 5.44 6.02 0.10", "Ga 36 (4 O) 3.96 9.8 10.2 10.3 10.6 0.46", "Ga 35 (5 O) 3.96 20.1 -19.2 -19.2 -19.8 0.95", "Zn 68 (4 O) 3.97 -26.0 -28.1 -28.3 -29.4 0.92", "O 132 (Ga3Zn) 3.99 -2.67 -2.53 -2.45 -2.60 0.81"]}, "run_times": ["r²SCAN ground state, with core levels and field gradients, in VASP, 2 runs (174 to 175 atoms): 496 to 519 s each on 16 vCPUs (Intel Xeon).", "LAK ground state, with core levels and field gradients, in VASP (175 atoms): 618 s on 16 vCPUs (Intel Xeon).", "HSE06 ground state, with core levels and field gradients, in VASP (175 atoms): 3,543 s on 16 vCPUs (AMD EPYC)."]}